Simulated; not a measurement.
{"material": "amorphous HfAl₂O₅", "defect": "interstitial Co", "method": "These results are calculated by density functional theory, in the hybrid HSE06 unless a key names another functional. The film is modelled by 6 periodic cells, with no surface, which were chosen from 8 for a low energy and a wide gap. First the learned potential PET-MAD-S 1.6 quenched them from the melt at about 70 K/ps, with springs to keep hot anions from pairing. r²SCAN then aged each by keeping whichever of over 100 local disturbances lowered it, and r²SCAN+rVV10 relaxed it to zero stress. Plain r²SCAN then relaxed its atoms once more. Each site is a random hollow of a cell. The film only relaxes about the defect, and isn't melted or annealed with it, so an impurity that was there during growth may be bonded otherwise. The search can move the defect by a bond or more, and to another place at each charge. Our plane-wave PAW DFT code relaxed each charge at fixed volume and spin, first in r²SCAN (500 eV) from distorted starts and from the neighbouring charges' structures, and then in HSE06 (450 eV) from the best of those, and at some sites also from the bond that two holes make in the cell with nothing added, at the k-point (¼, ¼, ¼), with Γ too for the band edges. Spin–orbit coupling and zero-point motion are left out. Charged cells have Kumagai and Oba's correction, and vertical levels that of Gake et al., both in our own code, with the film's dielectric constants from perturbation theory in r²SCAN, at Γ in one to three of its cells. A carrier that is trapped away from the defect gets a point charge of its own, even in a neutral cell. Where such a neutral has one pair and no spin, the defect's point charge is shifted by the dipole of the ions' moves. With a distant carrier the correction is rough, and can be off by more than the error stated below.", "known_error": "In our tests, mostly on vacancies, H and main-group guests in oxides and nitrides, a site's thermodynamic level in HSE06 moved by 0.05 eV in VASP at the same structures (root mean square), by 0.2 in a cell four times as large, and by 0.2 with 60% more starts, which moved a mean of six sites by 0.1. Most hardly moved, and a few by 1 eV or more. Those starts moved HSE06's vertical levels by 0.4 eV, and formation energies in both HSE06 and r²SCAN by 0.2, apart from two sites in Si₃N₄. Where we compared them, HSE06's gaps of such cells lay from about 1.5 eV under measured ones (SiO₂ and AlN) to about 1 over (Nb₂O₅), so whether a level near an edge is in a real film's gap isn't settled.", "check_against_measurements": "In HSE06, eleven vertical levels in amorphous oxides were 0.9 eV from measured absorption, photoemission and detrapping energies (root mean square), which misses our bar of 0.6, though an absorption also has the attraction that these leave out. The error in a change was 1.2 eV, against 2.1 for predicting none. HSE06's thermodynamic levels in two silicate glasses failed against redox potentials in melts: under 80% of pairs were in order, and changes were worse than predicting none. A melt compensates each charge and these cells don't, and the errors follow the defect's charge, by about 1 eV for each unit.", "definitions": "A level is the Fermi level at which two relaxed charges are equal in energy, whatever barrier lies between them. A vertical level keeps the atoms of its first charge, and has no attraction between electron and hole. Each method's edges are its own highest filled and lowest empty levels of the same cell with nothing added. They can be tail states, and they and the film's own traps can lie on the miscoordinated atoms that a fast quench leaves. U is the level at which a charge gains an electron less that at which it loses one. It is given only at sites where every carrier is on or beside the defect, and the spin on the Co changes in both steps with no bond between anions made or broken, so its mean needn't be the difference of the mean levels. A carrier counts as spread if under about half of it lies in a sphere of 15 atoms' volume. So small a cell can't hold a shallow, hydrogen-like state. A state with no unpaired electron is spin-restricted. Each method has its own state of each charge, which is the lowest that it found before any correction, except that one with a spread carrier has to be 0.7 eV lower to count, and one with a carrier trapped elsewhere 0.5 eV. Charges that weren't tried can be lower, as the film itself can trap further carriers. A bond is any contact within 0.45 Å of the covalent radii's sum that no third atom bridges at over 80°. But two cations, or two anions, that have two N or O neighbours in common count as bonded only if they share a filled orbital near the gap. Formation energies have the Fermi level at the method's own valence edge, and exchange atoms with fcc Co. They leave out what the glass itself gained, where undoing the defect shows a gain. If the Co held all the change, its formal valence would be the charge. An atom's spin or share is that in its Voronoi cell. Where a state lists contacts between the film's cations, two that have an N or O neighbour in common appear only if they share a filled orbital near the gap. A real bond can be missing from that list.", "charges_tried": ["+4", "+3", "+2", "+1", "0"], "site": "3 of 6", "place_angstrom": [5.02, 8.81, 8.72], "the_host_cells_atoms_by_number_of_bonds_in_r2scan": {"Al": {"4": 9, "5": 15, "6": 4}, "Hf": {"6": 4, "7": 8, "8": 2}, "O": {"2": 1, "3": 47, "4": 22}}, "structure_before_relaxing_made_from_the_r2scan_host": {"lattice_angstrom": [[10.481, 0.263, -0.038], [0.264, 10.59, -0.136], [-0.039, -0.135, 10.837]], "positions_angstrom": {"Al1": [2.54, 3.18, 4.39], "Al2": [7.61, 3.88, 3.61], "Al3": [4.09, 4.8, 6.17], "Al4": [2.14, 8.14, 10.09], "Al5": [4.67, 5.15, 3.28], "Al6": [9.76, 1.92, 10.57], "Al7": [1.59, 0.49, 8.94], "Al8": [3.72, 10.26, 3.5], "Al9": [9.7, 6.68, 6.04], "Al10": [6.31, 9.16, 2.06], "Al11": [3.95, 3.42, 10.56], "Al12": [9.69, 4.06, 1.84], "Al13": [10.24, 7.91, 8.89], "Al14": [7.59, 6.3, 1.47], "Al15": [4.96, 1.39, 8.42], "Al16": [0.6, 8.87, 3.81], "Al17": [2.54, 2.82, 7.79], "Al18": [7.03, 5.8, 5.54], "Al19": [2.71, 5.88, 8.88], "Al20": [3.35, 7.82, 2.44], "Al21": [9.65, 8.5, 0.91], "Al22": [8.26, 8.24, 3.76], "Al23": [1.1, 8.61, 6.72], "Al24": [0.82, 0.79, 4.53], "Al25": [1.73, 5.48, 1.15], "Al26": [1.81, 6.0, 4.28], "Al27": [3.59, 10.35, 6.35], "Al28": [10.05, 3.88, 5.13], "Hf29": [7.59, 8.49, 7.12], "Hf30": [4.67, 6.72, 10.85], "Hf31": [1.92, 1.95, 1.38], "Hf32": [9.55, 1.03, 7.12], "Hf33": [7.17, 3.52, 10.49], "Hf34": [4.58, 7.74, 7.24], "Hf35": [7.5, 0.05, 9.79], "Hf36": [8.48, 0.85, 2.29], "Hf37": [7.74, 6.49, 9.3], "Hf38": [5.11, 1.92, 2.23], "Hf39": [4.42, 10.18, 0.06], "Hf40": [10.28, 4.29, 8.42], "Hf41": [7.05, 3.12, 7.06], "Hf42": [6.4, 0.3, 5.38], "O43": [5.92, 7.19, 5.9], "O44": [7.96, 4.56, 1.71], "O45": [9.86, 8.2, 7.03], "O46": [2.31, 8.97, 3.36], "O47": [3.54, 5.99, 7.27], "O48": [9.78, 6.16, 9.02], "O49": [5.51, 3.45, 0.78], "O50": [1.46, 7.47, 8.39], "O51": [1.8, 4.37, 8.51], "O52": [10.19, 2.38, 1.48], "O53": [0.83, 7.2, 5.14], "O54": [5.82, 8.59, 0.39], "O55": [3.98, 3.45, 3.28], "O56": [5.61, 10.54, 9.31], "O57": [8.08, 6.46, 7.06], "O58": [5.83, 0.27, 1.38], "O59": [9.23, 0.88, 9.25], "O60": [10.29, 5.06, 6.48], "O61": [0.83, 10.07, 7.77], "O62": [8.57, 6.69, 4.64], "O63": [2.51, 3.87, 0.84], "O64": [0.13, 5.12, 1.5], "O65": [9.0, 2.91, 7.6], "O66": [8.76, 10.03, 0.68], "O67": [7.3, 4.57, 8.74], "O68": [1.02, 1.2, 10.51], "O69": [7.99, 1.82, 0.42], "O70": [9.35, 3.62, 10.21], "O71": [10.23, 0.31, 3.19], "O72": [5.78, 4.56, 6.37], "O73": [2.15, 6.3, 10.61], "O74": [7.14, 7.6, 2.54], "O75": [0.38, 8.28, 10.57], "O76": [5.58, 1.7, 6.75], "O77": [7.02, 2.29, 3.01], "O78": [7.91, 10.47, 7.52], "O79": [7.94, 1.5, 5.73], "O80": [4.77, 8.89, 3.0], "O81": [2.9, 8.75, 6.54], "O82": [3.98, 2.82, 8.86], "O83": [4.47, 6.33, 1.99], "O84": [0.94, 2.09, 8.15], "O85": [2.09, 6.49, 2.61], "O86": [7.81, 9.14, 5.25], "O87": [3.59, 5.64, 4.64], "O88": [0.47, 9.8, 5.34], "O89": [3.74, 1.65, 11.16], "O90": [6.23, 7.64, 8.49], "O91": [0.09, 1.95, 5.62], "O92": [8.02, 4.15, 5.43], "O93": [2.73, 9.84, 9.73], "O94": [4.16, 5.06, 9.86], "O95": [9.83, 8.37, 2.75], "O96": [8.5, 8.55, 9.11], "O97": [3.12, 0.86, 7.83], "O98": [5.28, 9.72, 6.41], "O99": [4.96, 0.77, 4.01], "O100": [6.61, 2.11, 9.07], "O101": [3.21, 0.46, 2.07], "O102": [6.57, 5.88, 0.04], "O103": [3.09, 3.32, 6.12], "O104": [1.64, 2.03, 3.42], "O105": [3.3, 8.44, 0.77], "O106": [1.22, 4.37, 4.44], "O107": [2.6, 0.41, 5.05], "O108": [7.59, 10.04, 3.11], "O109": [8.67, 7.14, 0.4], "O110": [3.78, 7.56, 9.22], "O111": [6.33, 5.11, 3.8], "O112": [9.38, 3.67, 3.52], "Co113": [5.02, 8.81, 8.72]}}, "gap_in_hse06_ev": 5.73, "gap_in_r2scan_ev": 4.53, "levels": [{"charges": "+4/+3", "above_valence_edge_in_hse06_ev": 0.15, "below_conduction_edge_in_hse06_ev": 5.58, "above_valence_edge_in_r2scan_ev": -0.78, "notes_on_hse06": ["Here a carrier lies mainly on the film's atoms beyond the defect's first neighbours at charge +4, in a trap that the film has anyway or that the defect made."]}, {"charges": "+3/+2", "above_valence_edge_in_hse06_ev": 0.74, "below_conduction_edge_in_hse06_ev": 4.99, "above_valence_edge_in_r2scan_ev": 0.44}, {"charges": "+2/+1", "above_valence_edge_in_hse06_ev": 3.23, "below_conduction_edge_in_hse06_ev": 2.5, "above_valence_edge_in_r2scan_ev": 2.09}, {"charges": "+1/0", "above_valence_edge_in_hse06_ev": 3.81, "below_conduction_edge_in_hse06_ev": 1.92, "above_valence_edge_in_r2scan_ev": 2.75}], "vertical_levels": [{"from_charge": "+3", "to_charge": "+2", "above_valence_edge_in_hse06_ev": 2.32, "below_conduction_edge_in_hse06_ev": 3.41}, {"from_charge": "+2", "to_charge": "+3", "above_valence_edge_in_hse06_ev": -0.68, "below_conduction_edge_in_hse06_ev": 6.41, "notes_on_hse06": ["Here it lies within the valence band."]}, {"from_charge": "+2", "to_charge": "+1", "above_valence_edge_in_hse06_ev": 4.4, "below_conduction_edge_in_hse06_ev": 1.33}, {"from_charge": "+1", "to_charge": "+2", "above_valence_edge_in_hse06_ev": 1.39, "below_conduction_edge_in_hse06_ev": 4.34}, {"from_charge": "+1", "to_charge": "0", "above_valence_edge_in_hse06_ev": 5.17, "below_conduction_edge_in_hse06_ev": 0.56}, {"from_charge": "0", "to_charge": "+1", "above_valence_edge_in_hse06_ev": 2.44, "below_conduction_edge_in_hse06_ev": 3.29}], "u_by_charge_in_hse06_ev": {"+2": 2.49, "+1": 0.58}, "states_in_hse06": [{"charge": "+4", "unpaired_electrons": 3, "carriers": "some trapped elsewhere in the film", "lowest_of_the_charges_tried_at_fermi_levels": "below 0.15 eV", "formation_energy_in_r2scan_ev": -1.22, "correction_included_in_hse06_ev": 2.84, "bonds_of_the_added_Co": "O at 1.91, O at 1.96, O at 2.10, O at 2.24, O at 2.34 Å", "new_bonds_between_anions": ["O73–O94 at 1.45 Å"], "atoms_with_most_spin": [{"atom": "Co113", "spin": 2.69}], "trapped_pairs": [{"what": "two holes, in a new bond", "mainly_on": [{"atom": "O73", "from_the_added_atom_angstrom": 4.5, "bonds": "O at 1.45, Al at 1.84, Al at 2.14, Hf at 2.31 Å"}, {"atom": "O94", "from_the_added_atom_angstrom": 4.5, "bonds": "O at 1.45, Al at 1.89, Al at 2.06, Hf at 2.19 Å"}]}], "other_minima": [{"uncorrected_energy_over_this_in_hse06_ev": 0.09, "unpaired_electrons": 1}, {"uncorrected_energy_over_this_in_hse06_ev": 0.09, "unpaired_electrons": 3}, {"uncorrected_energy_over_this_in_hse06_ev": 0.31, "unpaired_electrons": 5}, {"uncorrected_energy_over_this_in_hse06_ev": 0.83, "unpaired_electrons": 3, "carriers": "on or beside the defect"}], "unpaired_electrons_tried_in_either_method": [1, 3, 5], "starts": {"HSE06": 5, "r²SCAN": 28}, "largest_force_ev_per_angstrom": 0.04, "relaxed_positions_of_atoms_that_moved_over_0.15_angstrom": {"Al1": [2.67, 3.25, 4.47], "Al2": [7.8, 3.93, 3.54], "Al3": [4.46, 4.06, 7.0], "Al5": [4.79, 5.36, 3.51], "Al6": [9.65, 1.75, 10.43], "Al7": [1.75, 0.52, 9.15], "Al11": [3.72, 3.18, 10.66], "Al12": [9.66, 4.13, 1.58], "Al16": [0.57, 9.03, 3.6], "Al18": [7.21, 5.73, 5.47], "Al19": [2.66, 5.92, 8.65], "Al23": [0.99, 8.63, 6.42], "Al25": [1.77, 5.25, 1.43], "Al26": [1.92, 6.15, 4.36], "Al27": [3.17, 10.24, 6.56], "Al28": [10.21, 4.01, 5.03], "Hf29": [7.64, 8.3, 6.91], "Hf30": [4.66, 6.8, 10.98], "Hf31": [1.65, 1.78, 1.44], "Hf32": [9.85, 1.16, 7.05], "Hf33": [7.09, 3.39, 10.49], "Hf34": [4.45, 7.32, 6.36], "Hf35": [7.45, -0.09, 9.69], "Hf36": [8.55, 0.76, 2.15], "Hf38": [5.29, 2.01, 2.59], "Hf39": [4.29, 10.31, 0.29], "Hf41": [7.26, 3.12, 7.06], "Hf42": [6.26, 0.28, 5.77], "O43": [6.21, 7.25, 5.57], "O44": [7.89, 4.52, 1.58], "O47": [3.76, 5.66, 7.31], "O49": [5.31, 3.13, 0.69], "O50": [1.46, 7.24, 8.53], "O55": [4.17, 3.65, 3.54], "O56": [5.47, 10.66, 9.48], "O57": [8.13, 6.3, 7.07], "O58": [5.7, 0.37, 1.48], "O59": [9.14, 0.71, 8.98], "O61": [1.29, 10.18, 7.49], "O62": [8.64, 6.83, 4.73], "O63": [2.47, 3.63, 1.13], "O64": [0.14, 5.15, 1.13], "O65": [9.17, 2.98, 7.59], "O66": [8.8, 9.95, 0.52], "O68": [0.73, 0.67, 10.64], "O69": [7.95, 1.67, 0.31], "O71": [10.43, 0.4, 3.0], "O72": [5.96, 4.57, 6.36], "O73": [2.58, 5.82, 10.79], "O75": [0.43, 8.09, 10.56], "O76": [5.5, 1.96, 6.78], "O77": [7.22, 2.29, 3.04], "O78": [7.13, 10.15, 7.6], "O79": [7.97, 1.34, 6.12], "O81": [2.77, 8.48, 6.36], "O82": [4.14, 3.14, 8.7], "O84": [0.93, 2.02, 8.37], "O86": [7.78, 9.31, 5.2], "O87": [3.72, 6.31, 4.66], "O88": [0.34, 9.87, 5.21], "O89": [3.09, 1.49, 10.6], "O90": [6.1, 7.48, 8.18], "O92": [8.19, 4.08, 5.35], "O93": [2.94, 9.69, 9.54], "O94": [3.64, 5.02, 10.22], "O96": [8.43, 8.45, 9.01], "O97": [3.2, 0.98, 7.91], "O98": [4.91, 9.61, 6.5], "O99": [4.99, 0.77, 4.17], "O101": [3.22, 0.61, 2.13], "O102": [6.4, 5.84, 0.0], "O106": [1.43, 4.49, 4.46], "O108": [7.69, 9.99, 2.93], "O109": [8.52, 7.1, 0.34], "O110": [3.75, 7.37, 9.25], "O111": [6.51, 5.16, 3.77], "O112": [9.56, 4.03, 3.37], "Co113": [4.97, 8.96, 8.64]}}, {"charge": "+3", "unpaired_electrons": 2, "carriers": "on or beside the defect", "lowest_of_the_charges_tried_at_fermi_levels": "above 0.15 eV and below 0.74 eV", "formation_energy_in_r2scan_ev": -2.0, "correction_included_in_hse06_ev": 1.7, "bonds_of_the_added_Co": "O at 1.75, O at 1.82, O at 1.86, O at 1.92 Å", "atoms_with_most_spin": [{"atom": "Co113", "spin": 1.92}], "other_minima": [{"uncorrected_energy_over_this_in_hse06_ev": 0.15, "unpaired_electrons": 4}, {"uncorrected_energy_over_this_in_hse06_ev": 0.27, "unpaired_electrons": 2}, {"uncorrected_energy_over_this_in_hse06_ev": 0.3, "unpaired_electrons": 4, "carriers": "some trapped elsewhere in the film"}, {"uncorrected_energy_over_this_in_hse06_ev": 2.62, "unpaired_electrons": 2, "carriers": "some trapped elsewhere in the film"}], "unpaired_electrons_tried_in_either_method": [0, 2, 4], "starts": {"HSE06": 5, "r²SCAN": 30}, "largest_force_ev_per_angstrom": 0.016, "relaxed_positions_of_atoms_that_moved_over_0.15_angstrom": {"Al2": [7.75, 3.94, 3.59], "Al3": [4.35, 4.21, 7.04], "Al5": [4.75, 5.38, 3.5], "Al6": [9.68, 1.76, 10.49], "Al7": [1.7, 0.44, 9.06], "Al11": [3.83, 3.34, 10.47], "Al12": [9.67, 4.09, 1.7], "Al16": [0.58, 9.03, 3.81], "Al17": [2.45, 2.69, 7.73], "Al18": [7.19, 5.72, 5.53], "Al24": [0.88, 0.95, 4.45], "Al26": [1.88, 6.18, 4.31], "Al28": [10.18, 4.03, 5.09], "Hf29": [7.54, 8.41, 6.95], "Hf30": [4.58, 6.63, 10.97], "Hf31": [1.77, 2.0, 1.32], "Hf32": [9.84, 1.11, 7.06], "Hf34": [4.46, 7.38, 6.31], "Hf35": [7.42, -0.05, 9.68], "Hf38": [5.26, 2.09, 2.47], "Hf39": [4.3, 10.32, 0.31], "Hf41": [7.22, 3.06, 7.04], "O43": [6.22, 7.25, 5.53], "O47": [3.65, 5.8, 7.31], "O49": [5.36, 3.22, 0.67], "O54": [5.71, 8.64, 0.3], "O55": [4.11, 3.69, 3.46], "O56": [5.41, 10.48, 9.27], "O57": [7.98, 6.39, 7.15], "O58": [5.74, 0.42, 1.36], "O59": [9.1, 0.78, 9.07], "O64": [0.1, 5.15, 1.31], "O68": [0.84, 0.78, 10.62], "O77": [7.17, 2.32, 3.06], "O78": [7.34, 10.29, 7.54], "O79": [8.07, 1.4, 5.95], "O80": [4.74, 9.06, 2.82], "O82": [4.12, 3.03, 8.49], "O84": [0.94, 1.96, 8.26], "O86": [8.01, 9.23, 5.21], "O87": [3.69, 6.33, 4.64], "O88": [0.5, 9.94, 5.4], "O89": [3.26, 1.57, 10.57], "O90": [5.81, 7.78, 8.06], "O91": [0.23, 2.1, 5.61], "O93": [2.97, 9.65, 9.53], "O96": [8.33, 8.45, 9.04], "O98": [5.15, 9.65, 6.01], "O101": [3.26, 0.75, 2.07], "O104": [1.68, 2.2, 3.38], "O105": [3.17, 8.54, 0.8], "O106": [1.37, 4.54, 4.5], "O110": [3.73, 7.44, 9.28], "O112": [9.51, 3.92, 3.45], "Co113": [4.57, 8.89, 8.78]}}, {"charge": "+2", "unpaired_electrons": 3, "carriers": "on or beside the defect", "lowest_of_the_charges_tried_at_fermi_levels": "above 0.74 eV and below 3.23 eV", "formation_energy_in_r2scan_ev": -1.56, "correction_included_in_hse06_ev": 0.89, "bonds_of_the_added_Co": "O at 1.92, O at 1.92, O at 1.93, O at 2.32 Å", "atoms_with_most_spin": [{"atom": "Co113", "spin": 2.68}], "other_minima": [{"uncorrected_energy_over_this_in_hse06_ev": 0.48, "unpaired_electrons": 1}], "unpaired_electrons_tried_in_either_method": [1, 3], "starts": {"HSE06": 2, "r²SCAN": 17}, "largest_force_ev_per_angstrom": 0.032, "relaxed_positions_of_atoms_that_moved_over_0.15_angstrom": {"Al2": [7.76, 3.94, 3.59], "Al3": [4.36, 4.14, 7.04], "Al5": [4.75, 5.37, 3.51], "Al6": [9.65, 1.79, 10.49], "Al7": [1.66, 0.41, 9.09], "Al11": [3.81, 3.34, 10.54], "Al12": [9.67, 4.12, 1.69], "Al17": [2.46, 2.67, 7.77], "Al18": [7.19, 5.72, 5.51], "Al26": [1.9, 6.17, 4.34], "Al28": [10.2, 4.01, 5.08], "Hf29": [7.59, 8.36, 6.96], "Hf30": [4.56, 6.65, 10.94], "Hf31": [1.76, 1.98, 1.34], "Hf32": [9.86, 1.12, 7.06], "Hf34": [4.46, 7.31, 6.41], "Hf38": [5.27, 2.05, 2.5], "Hf39": [4.28, 10.32, 0.28], "Hf41": [7.24, 3.08, 7.07], "Hf42": [6.42, 0.27, 5.53], "O43": [6.21, 7.23, 5.56], "O47": [3.64, 5.71, 7.33], "O49": [5.37, 3.19, 0.7], "O51": [1.82, 4.25, 8.61], "O54": [5.73, 8.66, 0.28], "O55": [4.12, 3.67, 3.49], "O56": [5.47, 10.63, 9.41], "O58": [5.74, 0.39, 1.43], "O59": [9.1, 0.8, 9.06], "O64": [0.09, 5.19, 1.3], "O65": [9.15, 2.97, 7.6], "O68": [0.8, 0.82, 10.62], "O77": [7.18, 2.31, 3.07], "O78": [7.27, 10.24, 7.57], "O79": [8.05, 1.37, 6.01], "O80": [4.74, 9.02, 2.88], "O82": [4.12, 3.02, 8.52], "O84": [0.94, 1.94, 8.26], "O86": [7.96, 9.23, 5.22], "O87": [3.7, 6.31, 4.68], "O89": [3.22, 1.6, 10.62], "O90": [6.06, 7.49, 8.16], "O91": [0.22, 2.08, 5.59], "O93": [2.9, 9.69, 9.62], "O96": [8.39, 8.48, 9.04], "O98": [5.14, 9.6, 6.22], "O101": [3.25, 0.72, 2.09], "O106": [1.4, 4.52, 4.49], "O112": [9.52, 3.94, 3.44], "Co113": [4.91, 8.89, 8.79]}}, {"charge": "+1", "unpaired_electrons": 2, "carriers": "on or beside the defect", "lowest_of_the_charges_tried_at_fermi_levels": "above 3.23 eV and below 3.81 eV", "formation_energy_in_r2scan_ev": 0.52, "correction_included_in_hse06_ev": 0.34, "bonds_of_the_added_Co": "O at 1.83, O at 1.91, O at 2.10, O at 2.24 Å", "atoms_with_most_spin": [{"atom": "Co113", "spin": 1.9}], "other_minima": [{"uncorrected_energy_over_this_in_hse06_ev": 0.08, "unpaired_electrons": 2}, {"uncorrected_energy_over_this_in_hse06_ev": 0.18, "unpaired_electrons": 2}, {"uncorrected_energy_over_this_in_hse06_ev": 0.51, "unpaired_electrons": 0}], "unpaired_electrons_tried_in_either_method": [0, 2, 4], "starts": {"HSE06": 4, "r²SCAN": 18}, "largest_force_ev_per_angstrom": 0.03, "relaxed_positions_of_atoms_that_moved_over_0.15_angstrom": {"Hf34": [4.53, 7.58, 7.04], "Hf39": [4.27, 10.26, 0.29], "O56": [5.58, 10.76, 9.48], "O90": [6.21, 7.4, 8.35], "Co113": [5.39, 9.0, 9.01]}}, {"charge": "0", "unpaired_electrons": 1, "carriers": "on or beside the defect", "lowest_of_the_charges_tried_at_fermi_levels": "above 3.81 eV", "formation_energy_in_r2scan_ev": 3.27, "bonds_of_the_added_Co": "O at 1.88, O at 1.90, O at 2.10, O at 2.30, Hf at 2.62, Hf at 2.64 Å", "atoms_with_most_spin": [{"atom": "Co113", "spin": 1.37}, {"atom": "Hf29", "spin": -0.16, "from_the_added_atom_angstrom": 2.6, "bonds": "O at 1.98, O at 2.09, O at 2.10, O at 2.19, O at 2.25, O at 2.28, Co at 2.64, O at 2.85 Å"}, {"atom": "Hf34", "spin": -0.1, "from_the_added_atom_angstrom": 2.6, "bonds": "O at 1.99, O at 2.06, O at 2.07, O at 2.16, O at 2.24, O at 2.34, Co at 2.62 Å"}], "unpaired_electrons_tried_in_either_method": [1, 3], "starts": {"HSE06": 2, "r²SCAN": 14}, "largest_force_ev_per_angstrom": 0.029, "relaxed_positions_of_atoms_that_moved_over_0.15_angstrom": {"Hf30": [4.75, 6.68, 10.71], "Hf37": [7.79, 6.34, 9.33], "Hf39": [4.28, 10.2, 0.19], "O90": [5.95, 6.91, 8.78], "O96": [8.34, 8.43, 9.09], "O98": [5.2, 9.77, 6.21], "Co113": [6.06, 8.75, 9.16]}}]}